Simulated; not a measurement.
{"step": "CO2* → CO* + O*", "face": "η₂-CuAl(001)", "about": "Part of a network of reactions for the thermal atomic layer deposition of CuAl on itself. The slab was cut from the crystal at rev-vdW-DF2's lattice (a = 12.064, b = 4.085, c = 6.914 Å), and is 11.3 Å thick, with its lowest 70% of atoms held and Al and Cu outermost. That cell is monoclinic, with β = 124.9°. In rev-vdW-DF2 it had the lowest surface energy of 43 endings of 6 low-index faces that aren't polar, each in its smallest cell, at chemical potentials midway between those of the film's equilibria with its two neighbouring solids. In rev-vdW-DF2's tests of this slab with Cl, CO and an adatom, a finer k-mesh than the energies' moved an energy of adsorption by up to 0.02 eV (1.6%), a wider cell (where the site was the same) by 0.01 eV (1.1%), and more held layers by 0.05 eV (3.6%), where the percentages are of those energies' mean size. The film is taken to be this form of the crystal, though it may grow in another, or be amorphous.", "method": "Plane-wave PAW DFT in our DFT code. rev-vdW-DF2 made the structures and vibrations, from starts that learned potentials proposed, and r²SCAN+rVV10, optB88-vdW and RPBE are single points on those structures. optB88-vdW is close kin to rev-vdW-DF2, so their agreement shows little, and RPBE has no dispersion, so it binds large fragments too weakly. A star marks what is adsorbed. Each fragment is alone in its cell on a clean face, where a film that grows is crowded and rough. Energies are electronic, with no zero-point energy unless they say so. The slab is Al60Cu55, with its lowest 80 atoms held, in a cell of 1.23 nm² by 27.5 Å, with a dipole correction. Its k-mesh is 2×2 shifted for structures and 3×3 shifted for energies, which are extrapolated from a Gaussian smearing of 0.2 eV. Each energy had a search for lower electronic states. rev-vdW-DF2's also tested for a magnet, and the other methods have spin only where it found one. Wavenumbers are with the slab held still, so by the reduced mass the stretch of a bond to one of its atoms is too low, by up to about half where that atom is much the lighter. Reactants and products are each at their lowest found, and apart, from runs that aren't among those timed here. Free molecules and solids were relaxed in rev-vdW-DF2 too, in cells and meshes of their own, and each method has one cutoff for them and the slab. Atoms count as bonded within 1.22 times the sum of their covalent radii plus 0.1 Å, and hollows of different stacking aren't told apart.", "search": "The learned potential PET-MAD began 18 scans and 40 guesses with the bonds half made, and refined the lowest, which it also tried at 24 other places. Another learned potential climbed from 32 copies of the lowest tops. DFT tried 2 of the lowest paths, and a lower one may exist. Moves between sites and conformers are taken to be faster than the step. One calculator jumped between all these structures, which is the likely cause of any warning on its trajectory's energy.", "known_errors": ["Against 15 barriers of small molecules on Ru, Rh, Ir and NiAl, derived from measurements (three are those of functionals that match molecular beams, one of them RPBE), the mean absolute error was 0.41 eV (46% of the mean size) in rev-vdW-DF2, 0.50 (55%) in r²SCAN+rVV10, 0.35 (39%) in optB88-vdW and 0.16 (18%) in RPBE. On average rev-vdW-DF2 put the 7 from the gas 0.56 eV (77%) too low, the 5 splittings on the surface 0.29 eV (31%) too low and the 3 recombinations 0.28 eV (22%) too high. In rev-vdW-DF2, 29 differences between them of over 0.2 eV (0.87 on average) were 58% off, and 86% had the right sign. So rev-vdW-DF2 missed our pass mark (0.2 eV and 25%, with differences under 50% off and 85% right in sign). RPBE met it. Trends between faces are barely tested. No measured case had a halogen, a precursor or a large ligand, or was on Mo or a silicide.", "A random 162 steps were searched again on PET-MAD alone, about three times as hard and from another seed. In rev-vdW-DF2 its top was over 0.1 eV lower (about 14% of a typical barrier) in 24, and that much higher in 11. Only 10 of the lower ones were converged saddles that lead to the products, and those were at most 0.5 eV lower.", "As a test of the program alone, VASP made r²SCAN+rVV10 single points on the same structures for 1099 steps of smaller fragments without spin. Its barriers differed from our DFT code's by a mean 0.004 eV (0.6% of their mean size), and by at most 0.03."], "outcome": "The top is a saddle that was converged on DFT's forces, with a negative curvature along its mode. DFT relaxations from its two sides gave the structures before and after it. Those could stop at 0.05 eV/Å, so either may be a shelf and no true minimum.", "top_above_the_reactants_eV": {"rev-vdW-DF2": 0.82, "r²SCAN+rVV10": 1.0, "optB88-vdW": 0.81, "RPBE": 0.67, "range": "0.33 eV, 40% of their mean size (0.19 eV without RPBE)"}, "top_above_the_free_molecule_eV": {"rev-vdW-DF2": -0.73, "r²SCAN+rVV10": -0.64, "optB88-vdW": -0.9, "RPBE": -0.09, "range": "0.81 eV, 137% of their mean size (0.26 eV without RPBE)", "signs": "agree"}, "reaction_energy_eV": {"rev-vdW-DF2": 0.27, "r²SCAN+rVV10": 0.44, "optB88-vdW": 0.16, "RPBE": 0.07, "range": "0.37 eV, 157% of their mean size (0.28 eV without RPBE)", "signs": "agree"}, "rates": {"about": "By transition-state theory, at kT/h over the highest in free energy of the top and the two sides, with no tunnelling, diffusion or count of equivalent paths. Where two fragments meet, a constant is per site, and is to be multiplied by both coverages. The adsorbate's atoms vibrate harmonically on a rigid slab, with imaginary modes and those under 50 cm⁻¹ raised to that, which understates the entropy of what is loosely bound.", "°C": [200, 300, 400], "forward": {"rev-vdW-DF2_zero_point_change_to_the_top_eV": -0.04, "rev-vdW-DF2_prefactor_over_the_top_at_300_°C_per_s": "2.3e+13", "log10_rate_constant_per_s": {"rev-vdW-DF2": [4.9, 6.4, 7.5], "r²SCAN+rVV10": [3.0, 4.8, 6.2], "optB88-vdW": [5.0, 6.5, 7.6], "RPBE": [6.5, 7.8, 8.6], "range": [3.5, 3.0, 2.4], "range_without_RPBE": [2.0, 1.7, 1.4]}}, "backward": {"rev-vdW-DF2_zero_point_change_to_the_top_eV": 0.01, "rev-vdW-DF2_prefactor_over_the_top_at_300_°C_per_s": "6.8e+11", "log10_rate_constant_per_s": {"rev-vdW-DF2": [5.8, 6.9, 7.6], "r²SCAN+rVV10": [5.7, 6.7, 7.5], "optB88-vdW": [4.8, 6.0, 6.8], "RPBE": [5.3, 6.4, 7.2], "range": [1.0, 0.9, 0.8], "range_without_RPBE": [1.0, 0.9, 0.8]}}, "from_the_gas": {"about": "Of an ideal gas that is trapped at every collision, and then either leaves or takes this step, on 15 sites a nm².", "collisions_per_site_and_s_at_10_Pa": [12000.0, 11000.0, 10000.0], "log10_chance_per_collision": {"rev-vdW-DF2": [0.0, 0.0, 0.0], "r²SCAN+rVV10": [0.0, 0.0, 0.0], "optB88-vdW": [0.0, 0.0, 0.0], "RPBE": [-2.2, -2.3, -2.4], "range": [2.2, 2.3, 2.4], "range_without_RPBE": [0.0, 0.0, 0.0]}}}, "in_rev-vdW-DF2": {"apart": {"CO2*": "O to 1 Al (×2); C to 1 Al", "CO*": "C to 1 Al", "O*": "O to 2 Al"}, "along_the_path": {"before": {"eV_against_the_top_on_the_structures_mesh": -0.36, "parting_O1–C2_Å": 1.35, "bonded": "O to 1 Al; C to 1 Al"}, "top": {"eV_against_the_top_on_the_structures_mesh": 0.0, "parting_O1–C2_Å": 1.45, "bonded": "O to 2 Al; C to 1 Al"}, "after": {"eV_against_the_top_on_the_structures_mesh": -0.47, "parting_O1–C2_Å": 3.07, "bonded": "O to 2 Al; C to 1 Al"}}, "at_the_top": {"bonds_to_the_slab_Å": {"O1–Al(s)": [1.84, 2.37], "C2–Al(s)": [2.08]}, "own_bonds_Å": {"O1–C2": 1.45, "C2–O3": 1.2}, "bader_charge_e": -1.62, "bader_charges_e": {"O1": -1.33, "C2": 0.83, "O3": -1.11}, "work_function_eV": {"clean": 4.09, "with_it": 4.85}, "largest_move_of_a_slab_atom_Å": 0.44, "wavenumbers_cm-1": "82i 51 212 254 332 480 603 739 1702", "structure_Å": "O1 0.00 0.00 1.41; C2 0.64 -1.23 1.82; O3 0.70 -1.48 3.00; Al(s) 0.88 0.98 0.12; Al(s) -1.99 -0.42 0.20; Al(s) 1.17 -2.45 0.22"}}, "notes": ["No barrier was sought between the gas and its adsorbed state."], "run_times": ["a search for a fragment's poses with the learned potential PET-MAD (118 atoms): 556 s on 16 vCPUs (AMD EPYC).", "a search for a step's saddles with the learned potential PET-MAD (118 atoms): 1,801 s on 16 vCPUs (Intel Xeon).", "rev-vdW-DF2 search for a saddle and its ends in our DFT code, with the learned potential PET-MAD choosing the steps (118 atoms): 737 s on 16 vCPUs (AMD EPYC).", "rev-vdW-DF2 relaxation of a slab in our DFT code (115 atoms): 109 s on 16 vCPUs (Intel Xeon).", "rev-vdW-DF2 single point on a slab in our DFT code, with a search for lower electronic states, 3 runs (115 to 118 atoms): 61 to 895 s each on 16 vCPUs (Intel Xeon).", "r²SCAN+rVV10 single point on a slab in our DFT code, with a search for lower electronic states, 2 runs (115 to 118 atoms): 171 to 378 s each on 16 vCPUs (AMD EPYC).", "optB88-vdW single point on a slab in our DFT code, with a search for lower electronic states, 2 runs (115 to 118 atoms): 91 to 266 s each on 16 vCPUs (AMD EPYC, Intel Xeon).", "RPBE single point on a slab in our DFT code, with a search for lower electronic states, 2 runs (115 to 118 atoms): 43 to 56 s each on 16 vCPUs (AMD EPYC).", "searches for saddles and their ends with a learned potential, and not DFT (118 atoms): 27 s on one shared H100.", "rev-vdW-DF2 force constants of an adsorbate by finite differences in our DFT code (118 atoms): 413 s on 16 vCPUs (AMD EPYC)."]}